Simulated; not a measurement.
{"formula": "Tl2CaNiF6", "space_group": "Fm-3m", "property": "effective masses", "method": {"name": "r²SCAN+U without spin–orbit coupling or phonons, as the bare bands' conductivity masses, averaged over each edge's carriers at 300 K", "program": "The DFT code and BoltzTraP2 26.3.1"}, "notes": ["The distance to the next band is the least at one k-point, among the states within 0.1 eV of the edge.", "The masses are averaged over magnetic domains.", "Spin–orbit coupling on its heavy atoms can change the masses markedly.", "The moments are held in their order, which a real crystal may have lost at 300 K. Another order, even of nearly the same energy, can halve or double a heavy mass.", "These masses can depend strongly on the U, and with the same U two codes differed by a quarter in one of our tests. Real carriers in such a crystal may hop as small polarons, which are left out.", "The remaining notes are on the crystal's structure and ground state.", "In our tests on five chlorides and bromides, the gap in r²SCAN with a U was up to 1.5 eV too narrow. We have tested no fluoride, whose gap may be several eV too narrow.", "With spin–orbit coupling a gap in r²SCAN+U is usually too narrow, so it needn't be nearer the real one than the gap without.", "r²SCAN+U can choose the wrong magnetic order, or give one to a crystal that really has none."], "caution": "Some of these results are doubtful; see the notes after them.", "structure": {"cell": {"a": 8.509}, "sites": [["Tl", "8c", 0.25, 0.25, 0.25], ["Ca", "4a", 0, 0, 0], ["Ni", "4b", 0.5, 0.5, 0.5], ["F", "24e", 0.2629, 0, 0]], "relaxed_in": "r²SCAN+U (U = 2.4 eV on Ni)", "starting_structure": "a calculated one from the Alexandria database"}, "values": {"electron_mass_mₑ": 0.49, "electron_density_of_states_mass_mₑ": 1.1, "effective_density_of_conduction_states_at_300_K_per_cm3": 2.9e+19, "distance_to_the_next_conduction_band_of_its_spin_eV": 0.7, "hole_mass_mₑ": 4.9, "hole_density_of_states_mass_mₑ": 9.9, "effective_density_of_valence_states_at_300_K_per_cm3": 7.8e+20, "distance_to_the_next_valence_band_of_its_spin_eV": 0.01}, "ground_state": {"method": "r²SCAN+U", "program": "dft", "energy_above_hull_meV_per_atom": 13, "magnetic_order": "antiferromagnetic", "kind_of_order_is_decided_in_this_method": false}, "notes_on_the_results": {"notes": ["The magnetic cell is twice as large as the crystal's primitive cell. That folds the bands, so the next band can be the same one, brought from another wavevector.", "The remaining notes are on the crystal's structure and ground state.", "The magnetic order is undecided, since the lowest states are too close to rank with confidence.", "The gap depends on the order: in r²SCAN+U and on the same k-points, another state, with a net moment of 2.0 μB per formula unit, has a gap that is 0.12 eV narrower."], "on_the_method": {"known_error": "We have no test on magnets or on bands as narrow as its holes', whose masses depend strongly on the functional and the U, and whose real carriers often hop as small polarons."}}, "run_times": {"this_property": ["r²SCAN+U single point with band energies, 6 runs (20 atoms, 108 k-points, spin-polarised): from 26 s (bands at 28 k-points) to 1.7 min (bands at 320 k-points) on 16 vCPUs (Intel Xeon), summing to 5.5 min.", "BoltzTraP2, band interpolation and Boltzmann transport (20 atoms, 12 bands, 441 irreducible k-points): 17 s on 4 vCPUs (AMD EPYC).", "Together these used 89 vCPU-minutes."]}}